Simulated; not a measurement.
{"formula": "Pb5ZrTi4O15", "space_group": "Cmm2", "property": "refractive index and optical absorption", "method": {"name": "r²SCAN by independent particles, moved to HSE06's gap, without excitons, local fields, phonons or spin–orbit coupling", "program": "dft", "known_error": "In our tests on 54 crystals with direct gaps over 1.2 eV, it missed the refractive index measured below the gap by 3% on average, while Abbe numbers were about a quarter too high, and absorption near the edge was often only half the measured."}, "notes": ["If p, d or f levels of Pb form a band edge, spin–orbit coupling mixes them, which can brighten a weak or forbidden transition, though not one that parity forbids, and can shrink the spread between polarisations.", "The onsets share the error of HSE06's gap. In our tests on 25 oxides of early transition metals to which it gave 2 to 4 eV, HSE06 missed the measured gap, mostly an edge of absorption, by 0.4 eV on average, and was usually too wide.", "Coordinates of k are in the reciprocal axes of the conventional cell.", "The remaining notes are on the crystal's structure and ground state.", "The gap in r²SCAN is typically 20 to 30% too narrow, by our tests."], "structure": {"cell": {"a": 5.526, "b": 27.645, "c": 4.381}, "sites": [["Pb", "2a", 0, 0, 0], ["Pb", "4e", 0, 0.2004, -0.0056], ["Pb", "4e", 0, 0.3974, 0.9962], ["Zr", "2b", 0, 0.5, 0.4433], ["Ti", "4e", 0, 0.1025, 0.4478], ["Ti", "4e", 0, 0.2991, 0.4461], ["O", "2b", 0, 0.5, 0.8924], ["O", "4c", 0.25, 0.25, 0.3507], ["O", "4e", 0, 0.103, 0.8459], ["O", "4e", 0, 0.2997, 0.8443], ["O", "8f", 0.2403, 0.0529, 0.3517], ["O", "8f", 0.2484, 0.3485, 0.3477]], "relaxed_in": "r²SCAN", "starting_structure": "a calculated one from the Materials Project"}, "values": {"refractive_index_at_long_wavelengths": 2.34, "electronic_permittivity": 5.5, "refractive_index_at_589_nm": 2.43, "birefringence_at_long_wavelengths": 0.009, "birefringence_at_589_nm": 0.003, "abbe_number": 23, "onset_of_direct_absorption_at_1_per_μm_eV": 4.12, "onset_above_band_gap_eV": 0.91, "onset_of_direct_absorption_at_10_per_μm_eV": 4.66, "direct_absorption_at_589_nm_per_μm": 0, "efficiency_of_an_ideal_solar_cell_0.5_μm_thick_by_direct_absorption_percent": 0.0}, "measured": ["Measured on PbZr0.2Ti0.8O3 (alloy, P4mm): refractive index 2.607 (film, at 633 nm, prism coupling)."], "ground_state": {"method": "r²SCAN", "program": "dft", "energy_above_hull_meV_per_atom": 10, "magnetic_order": "none"}, "notes_on_the_results": {"notes": ["Every transition is moved up by 0.97 eV, which makes the least direct gap 4.01 eV, as in HSE06. The band gap in HSE06 is 3.21 eV, and without phonons nothing is absorbed between the two.", "The transition across r²SCAN's least direct gap, at a point near k = (0, 0.33, 0.5), is weak: its Kane energy 2|p|²/m is 0.08 eV, as a mean over polarisations (0.00 along a, 0.17 along b and 0.06 along c). That is summed over the 2 transitions within about 0.03 eV of the lowest. The first transition at that point whose mean Kane energy is 1 eV or more lies 0.80 eV higher.", "Some polarisation reaches 1 per μm at 4.09 eV, and at 4.29 eV all of them do, a spread of 0.20 eV. By axis, it is first reached at 4.09 eV along a, 4.09 eV along b and 4.29 eV along c.", "Up to 11 eV, the mean ε₂, smoothed, has peaks of 8.8 at 6.4 eV and 9.4 at 8.3 eV."]}, "run_times": {"this_property": ["HSE06 single point with band energies (25 atoms, 30 k-points, bands at 4 k-points): 47 s on 16 vCPUs (AMD EPYC).", "r²SCAN single point with independent-particle optics, 2 runs (25 atoms, 60 k-points): 71 s (1 k-point for the optics, 64 empty bands) and 7.0 min (98 empty bands) on 4 vCPUs.", "Together these used 45 vCPU-minutes."]}}